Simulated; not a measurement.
{"formula": "Y2SnS", "space_group": "R3m", "property": "optical response and colour of a metal", "method": {"name": "r²SCAN", "program": "dft", "known_error": "In our tests on 21 metals, its reflectance near 633 nm missed the measured one by 4 percentage points in the median, but by 19 to 28 in copper, TiN and AuAl₂, and in an earlier test by 38 in VN."}, "notes": ["The spectrum is that of independent particles, without local fields or spin–orbit coupling. The free electrons' damping isn't calculated, but taken as 0.1 eV. The transitions between bands are smeared by 0.1 eV, and their lifetimes, which would smooth peaks and dips, are left out.", "A reflectance is a flat surface's at normal incidence, and the colour is that of its mirror reflection in daylight. They and ε are means over polarisations. The film is free-standing and has that mean ε, and the sunlight is AM1.5G. The sphere is far smaller than the wavelength, and a value for a range is a mean over photon energy.", "The lowest plasmon is taken as the first energy at which ε₁ rises through zero with an ε₂ under 2, or under 5 if that zero is sharp. The strongest peak of energy loss can lie far higher. Over 8 eV ε₁ often grazes zero, so the plasmon can be many eV wide, and another zero could have counted. Its energy hasn't been tested against measurement."], "structure": {"cell": {"a": 3.813, "c": 23.712}, "sites": [["Y", "3a", 0, 0, 0], ["Y", "3a", 0, 0, 0.1971], ["Sn", "3a", 0, 0, 0.4312], ["S", "3a", 0, 0, 0.5998]], "relaxed_in": "r²SCAN", "starting_structure": "a calculated one from the Alexandria database"}, "values": {"unscreened_plasma_energy_of_free_electrons_eV": 4.04, "least_unscreened_plasma_energy_over_polarisations_eV": 3.06, "polarisation_of_plasmon_and_onset": "across c", "lowest_plasmon_eV": 15.13, "interband_onset_eV": null, "reflectance_percent": {"450 nm": 45, "550 nm": 57, "633 nm": 56, "650 nm": 56}, "permittivity_at_633_nm": {"ε1": -1.4, "ε2": 18}, "interband_ε2": {"0.5 eV": 35, "0.75 eV": 21, "1 eV": 22, "1.25 eV": 26, "1.5 eV": 21, "2 eV": 18, "3 eV": 9.4, "5 eV": 6.5}, "plasmonic_quality_−ε1/ε2_at_633_nm": 0.08, "colour_CIELAB": {"L*": 80, "a*": -2, "b*": 10, "C*": 10}, "sunlight_absorbed_by_an_opaque_piece_percent": 45, "daylight_through_a_10_nm_film_percent": 30, "width_of_hyperbolic_range_eV": 0.0, "absorption_of_a_small_sphere_in_water_um2_per_um3": {"400 to 700 nm": 22, "700 to 1350 nm": 5.8}, "mean_interband_ε2_from_800_to_2500_nm": 24}, "ground_state": {"method": "r²SCAN", "program": "dft", "energy_above_hull_meV_per_atom": 138, "magnetic_order": "none"}, "notes_on_the_results": {"notes": ["The free electrons' plasma energy is 4.04 eV (4.5 across c and 3.1 along c). The plasmon is given for light polarised across c, where the crystal conducts best. That polarisation's ε₁ first rises through zero at 0.95 eV, but with an ε₂ of 26 that is too damped to count as a plasmon. The lowest zero that is sharp, or has little loss, is the plasmon at 15.13 eV.", "Up to 8 eV, the mean ε₂ of the transitions between bands has local peaks of 40 at 0.4 eV, 26 at 1.2 eV and 7.4 at 5.4 eV. For light polarised across c, the ε₂ of the transitions between bands is already over 1 at 0.3 eV, the lowest energy that is looked at, so no onset is given. A clear window, in which it stays under 1 just above the plasmon, is looked for only where the plasmon lies under 5 eV.", "At 633 nm, by axis, ε is −6.5 + 17i across c and 8.7 + 21i along c. Depending on the polarisation, it reflects 60% across c and 50% along c, a contrast of 10 points.", "The absorption of a small sphere of it in water has no strong, clear peak between 0.5 and 5 eV, but rises to 53 μm² per μm³ by 5 eV. The sphere's plasmon needs ε₁ near −3.5 and a small ε₂.", "From 2.49 eV to 3.99 eV, ε₁ is negative for one polarisation and positive for another, and that is the widest of several such stretches. But to count as hyperbolic it has to be larger in size than ε₂ in both, and no such range is 0.05 eV wide. Within that stretch it comes nearest at 2.89 eV, where ε is −3.5 + 8.3i across c and 4.8 + 11i along c."]}, "run_times": {"this_property": ["r²SCAN single point with independent-particle optics (4 atoms, 722 k-points, 361-point k-mesh for the optics, 61 bands, k·p interpolation between the k-points): 23 s on 4 vCPUs (Intel Xeon)."]}}